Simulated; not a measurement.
{"formula": "GeF2", "space_group": "Pnma", "property": "Seebeck coefficient against doping and temperature", "of": {"carriers": "holes"}, "method": {"name": "Boltzmann equation at a constant relaxation time, on HSE06's bands with spin–orbit coupling, as our own script fitted them to its levels and r²SCAN's", "program": "The DFT code and BoltzTraP2 26.3.1", "known_error": "In our only tests with gaps over 1 eV in r²SCAN, on three oxides and TiCoSb, whose gaps reach 2.2 eV, it fell short of all 14 measured coefficients, typically by a third. Our checks add no k-points between the lines that a note describes, so a value can occasionally be off by several times what they show, above all where many bands cross near an edge, as in a supercell."}, "notes": ["Each mass is that of one parabolic band with as many holes and the same conductivity or Seebeck coefficient.", "The values without an axis are for grains of all orientations side by side.", "While one sign of carrier conducts, the coefficient depends on how the relaxation time changes with energy, and not on its length. The second set of values has scattering in proportion to the density of states, which in doped crystals missed measurements by more, nearly always falling short, and sometimes had the wrong sign.", "Doping only moves the Fermi level in the static crystal's bands, which is crude at 10²¹ per cm³. Phonon drag and polarons are left out, and whether the crystal can be so doped or so heated isn't calculated.", "The remaining notes are on the crystal's structure and ground state.", "The gap of a halide in r²SCAN+rVV10 is typically 25 to 35% too narrow, by our tests."], "caution": "Some of these results are doubtful; see the notes after them.", "structure": {"cell": {"a": 8.271, "b": 5.224, "c": 4.285}, "sites": [["Ge", "4c", 0.1131, 0.25, 0.2612], ["F", "4a", 0, 0, 0], ["F", "4c", 0.2781, 0.25, 0.9819]], "relaxed_in": "r²SCAN+rVV10", "starting_structure": "a calculated one from the Materials Project"}, "values": {"net_doping_per_cm3": [1e+18, 1e+19, 1e+20, 1e+21], "seebeck_coefficient_microvolt_per_K": {"300 K": [656, 458, 266, 119], "600 K": [777, 579, 383, 202], "900 K": [836, 638, 440, 249]}, "seebeck_coefficient_with_scattering_by_density_of_states_microvolt_per_K": {"300 K": [584, 386, 194, 45], "600 K": [694, 495, 300, 129], "900 K": [778, 580, 384, 206]}, "seebeck_coefficient_by_axis_microvolt_per_K": {"a": {"300 K": [652, 454, 262, 110], "600 K": [751, 553, 356, 169], "900 K": [790, 591, 393, 197]}, "b": {"300 K": [657, 459, 268, 120], "600 K": [785, 587, 391, 212], "900 K": [850, 651, 454, 263]}, "c": {"300 K": [661, 464, 274, 139], "600 K": [800, 602, 406, 225], "900 K": [859, 660, 463, 270]}}, "conductivity_over_relaxation_time_1e18_per_ohm_m_s": {"300 K": [0.0097, 0.096, 0.94, 7.8], "600 K": [0.0073, 0.073, 0.73, 6.6], "900 K": [0.0062, 0.062, 0.62, 5.9]}, "conductivity_over_relaxation_time_by_axis_1e18_per_ohm_m_s": {"a": {"300 K": [0.0091, 0.091, 0.88, 7.1], "600 K": [0.0063, 0.062, 0.61, 5.3], "900 K": [0.0044, 0.044, 0.44, 3.9]}, "b": {"300 K": [0.017, 0.17, 1.7, 14], "600 K": [0.014, 0.14, 1.3, 12], "900 K": [0.012, 0.12, 1.2, 12]}, "c": {"300 K": [0.0025, 0.025, 0.25, 2.2], "600 K": [0.0022, 0.022, 0.22, 2.1], "900 K": [0.0021, 0.021, 0.2, 2.0]}}, "fermi_level_below_the_valence_band_top_eV": {"300 K": [-0.13, -0.07, -0.01, 0.08], "600 K": [-0.33, -0.21, -0.09, 0.04], "900 K": [-0.56, -0.38, -0.2, -0.01]}, "conductivity_mass_in_electron_masses": {"300 K": [2.9, 2.9, 3.0, 3.6], "600 K": [3.8, 3.8, 3.9, 4.3], "900 K": [4.5, 4.6, 4.6, 4.8]}, "seebeck_mass_in_electron_masses": {"300 K": [3.5, 3.5, 3.6, 4.5], "600 K": [4.5, 4.5, 4.5, 4.9], "900 K": [4.7, 4.7, 4.8, 4.8]}, "highest_power_factor_over_relaxation_time_1e10_W_per_m_K2_s": {"300 K": 11, "600 K": 27, "900 K": 36}, "doping_at_that_power_factor_per_cm3": {"300 K": 1e+21, "600 K": 1e+21, "900 K": 1e+21}, "seebeck_coefficient_at_that_power_factor_microvolt_per_K": {"300 K": 119, "600 K": 202, "900 K": 249}, "gap_of_these_bands_eV": 5.2}, "ground_state": {"method": "r²SCAN+rVV10", "program": "dft", "energy_above_hull_meV_per_atom": 28, "magnetic_order": "none"}, "notes_on_the_results": {"notes": ["The bands are r²SCAN's, corrected by a fit to HSE06's own levels at 40 k-points. Near the edges the fit misses a point that is left out of it by about 1 meV, on average.", "The bands have a gap of 5.20 eV, against a gap of 4.51 eV in r²SCAN with spin–orbit coupling.", "Within 0.3 eV of their top, the valence bands have maxima at Γ (one valley).", "The sums count the calculated bands' states within 1.2 eV of the band edges, with BoltzTraP2's limit on the Fermi function's argument (fd._FD_XMAX) set to 60. For the second set, our script finds the mean squared velocity at each energy in bins of 0.005 meV, on up to eight randomly shifted k-meshes.", "BoltzTraP2 interpolated the bands from 573 k-points that symmetry leaves distinct, and misses further points near the edges by about 1 meV. The crystal's lattice planes lie up to 8.3 Å apart, so each k-point near a band edge was put on a line of 12 across the zone, at right angles to those planes. As a check, the sums were repeated with lines of half as many, and with a Fourier series that is smoother from one line to the next, each time with other random shifts. That changes the given tables of Seebeck coefficients and conductivities by 3% or less, with a coefficient's size taken as at least 86 μV/K and at most 500.", "The highest power factor is sought among the dopings of 10¹⁷ to 10²¹ per cm³ that give the coefficient the carriers' own sign, and leave the Fermi level within 0.5 eV of the gap. At 300, 600 and 900 K it is still rising at one of those limits.", "The remaining notes are on the crystal's structure and ground state.", "Another structure of this formula, a measured one (COD 1528938) in space group P2_12_12_1, lies 7 meV per atom below the crystal."]}, "run_times": {"this_property": ["r²SCAN single point, 2 runs (12 atoms): 7 s (48 k-points) and 12 s (210 k-points) on 4 vCPUs (AMD EPYC).", "r²SCAN single point with band energies, 2 runs (12 atoms, 48 k-points): 7 s (bands at 18 k-points) and 12 s (bands at 67 k-points) on 4 vCPUs (AMD EPYC).", "r²SCAN+SOC single point with band energies, 6 runs (12 atoms, 48 k-points): from 8 s (bands at 10 k-points) to 21 s (bands at 98 k-points) on 16 vCPUs, summing to 89 s.", "Gaussian-process model of a hybrid's correction to the bands, 3 runs: 1 s each on 4 vCPUs (AMD EPYC), summing to 3 s.", "HSE06+SOC single point with band energies, 2 runs (12 atoms, 24 k-points, light settings): 68 s (bands at 12 k-points) and 71 s (bands at 18 k-points) on 16 vCPUs (AMD EPYC).", "r²SCAN+SOC single point with band energies, 3 runs (12 atoms, 48 k-points): from 26 s (bands at 116 k-points) to 48 s (bands at 115 k-points) on 16 vCPUs (Intel Xeon), summing to 1.9 min.", "BoltzTraP2, band interpolation and Boltzmann transport, 3 runs (12 atoms, 8 bands): from 14 s (342 irreducible k-points) to 15 s (573 irreducible k-points) on 4 vCPUs (AMD EPYC), summing to 44 s.", "BoltzTraP2, band interpolation and search for valleys (12 atoms, 8 bands, 232 irreducible k-points): 3 s on 4 vCPUs (AMD EPYC).", "Together these used 98 vCPU-minutes."]}}